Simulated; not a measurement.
{"formula": "K3Mn2Cl2F5", "space_group": "I4/mmm", "property": "relaxed structure and formation energy", "method": {"name": "r²SCAN+U (U = 1.7 eV on Mn)", "program": "dft", "known_error": "On oxides and halides with a U in our tests, it missed measured formation enthalpies by 0.03 eV per atom and volumes by 1% on average. Its competing phases and elements may have used any of our builds. Put on one zero, their energies agreed within 0.13 meV per atom in nine of ten, but about one magnetic run in fifty ended in another state."}, "notes": ["A learned potential took the relaxation's first steps, and DFT finished it. No distortion of lower symmetry was looked for, except any that an order of spins or orbitals brings, so the crystal may be unstable against one.", "The hull is built from a list of measured and predicted phases of these elements, in the same method. Most of those were relaxed by a learned potential and then loosely by DFT, which in a few left the potential's cell as it was.", "The energies of the metals with a U, and of O₂, F₂ and Cl₂, each have a shift that is fitted to measured formation enthalpies.", "In our tests on fluorides of Cr and Co, the method favoured the metal's higher valence by about 0.2 eV per metal atom, which bears on the energy above the hull.", "A label such as K1 counts that element's sites, in the structure's order.", "The formation energy is relative to bcc K, Mn's fitted energy, Cl₂'s fitted energy and F₂'s fitted energy.", "Our list of phases has no other structure of this formula, so none was compared.", "Its gap is called direct or indirect in the zone of the magnetic cell, which is twice as large as the crystal's primitive cell and folds its bands.", "In our tests on five chlorides and bromides, the gap in r²SCAN with a U was up to 1.5 eV too narrow. We have tested no fluoride, whose gap may be several eV too narrow.", "r²SCAN+U can choose the wrong magnetic order, or give one to a crystal that really has none."], "structure": {"cell": {"a": 4.272, "c": 23.717}, "sites": [["K", "2a", 0, 0, 0], ["K", "4e", 0, 0, 0.1699], ["Mn", "4e", 0, 0, 0.4123], ["Cl", "4e", 0, 0, 0.3062], ["F", "2b", 0, 0, 0.5], ["F", "8g", 0, 0.5, 0.085]], "relaxed_in": "r²SCAN+U (U = 1.7 eV on Mn)", "before_relaxation": {"source": "a calculated one from the Alexandria database", "space_group": "I4/mmm", "cell": {"a": 4.333, "c": 24.239}, "sites": [["K", "2a", 0, 0, 0], ["K", "4e", 0, 0, 0.1717], ["Mn", "4e", 0, 0, 0.4127], ["Cl", "4e", 0, 0, 0.3075], ["F", "2b", 0, 0, 0.5], ["F", "8g", 0, 0.5, 0.0856]]}}, "values": {"formation_energy_eV_per_atom": -2.752, "energy_above_hull_meV_per_atom": 0, "band_gap_eV": 4.54, "gap_is_direct": false, "least_direct_gap_eV": 4.66, "density_g_per_cm3": 3.02, "volume_Å3_per_atom": 18.04, "magnetic_order": "antiferromagnetic", "kind_of_order_is_decided_in_this_method": true, "net_moment_μB_per_formula_unit": 0.0, "dimensions_of_bonding": 3, "is_polar": false, "nearest_neighbours_Å": {"Mn–F": 2.08, "Mn–Cl": 2.52, "K–F": 2.93}, "neighbours": {"K1": "12 F (8 at 2.94 and 4 at 3.02 Å) [KF₁₂ cuboctahedron]", "K2": "4 F at 2.93 Å and 5 Cl (4 at 3.07 and 1 at 3.23 Å)", "Mn": "5 F (1 at 2.08 and 4 at 2.14 Å) and 1 Cl at 2.52 Å [MnF₅Cl octahedron]", "Cl": "1 Mn at 2.52 Å and 5 K (4 at 3.07 and 1 at 3.23 Å)", "F1": "2 Mn at 2.08 Å (180° apart) and 4 K at 3.02 Å", "F2": "2 Mn at 2.14 Å (177° apart) and 4 K (2 at 2.93 and 2 at 2.94 Å)"}, "shortest_distances_of_other_pairs_Å": {"K–Mn": 3.6}, "lowest_mixture_of_other_formulas": [{"formula": "K2MnCl2F2", "space_group": "I4/mmm", "share_of_atoms": 0.583, "formation_energy_eV_per_atom": -2.55, "structure_is_from": "Alexandria"}, {"formula": "KMnF3", "space_group": "Pm-3m", "share_of_atoms": 0.417, "formation_energy_eV_per_atom": -3.035, "structure_is_from": "the Materials Project"}], "energy_above_that_mixture_meV_per_atom": 0}, "notes_on_the_results": {"notes": ["Through its 1 Cl and 5 F, Mn shares corners with 5 Mn (Mn–F–Mn 177 to 180°). That count leaves out K.", "The relaxed crystal is itself among the listed phases, one from Alexandria.", "Occupations of the d shells' natural orbitals, out of 1 for each spin, with U = 1.7 eV on Mn: Mn, majority 1.00 × 3, 0.99 × 2 and minority 0.08, 0.07, 0.03 × 2, 0.02."]}, "run_times": {"relaxation_and_ground_state": ["The learned potential PET-OMat, first guess at the structure, which DFT may not use (12 atoms): 6 s on 4 vCPUs (AMD EPYC).", "r²SCAN+U single point, 11 runs (spin-polarised): from 6 s (12 atoms, 49 k-points) to 38 s (24 atoms, 32 k-points, light settings) on 4 vCPUs, summing to 3.4 min.", "r²SCAN+U single point, 3 runs (24 atoms, spin-polarised): from 6 s (36 k-points, light settings) to 21 s (100 k-points) on 16 vCPUs (AMD EPYC), summing to 34 s.", "r²SCAN+U relaxation (12 atoms, 49 k-points, spin-polarised, 6 steps): 20 s on 4 vCPUs (Intel Xeon).", "r²SCAN+U single point with band energies, 2 runs (24 atoms, 100 k-points, spin-polarised): 17 s (bands at 18 k-points) and 24 s (bands at 49 k-points) on 16 vCPUs (AMD EPYC).", "Together these used 35 vCPU-minutes."]}}